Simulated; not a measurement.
{"formula": "CaY2Sb2", "space_group": "P4/mbm", "property": "orbital make-up of the electronic states", "method": {"name": "r²SCAN+rVV10, with Löwdin's projections of the states", "program": "our DFT code", "known_error": "In our tests on 61 crystals, our DFT code and VASP agreed within 0.05 eV on a centre and 1 point on a share nine times in ten, but another choice of orbitals often changes a share by 10 to 60% of itself, and typically moves a centre by 0.1 eV, or by 0.3 for an early metal's d and 0.7 for a metal's p."}, "notes": ["Our DFT code projects the states on free atoms' orbitals, made orthogonal by Löwdin's method, and our own script averages over energy, so counts and shares are approximate.", "A shell's centre is the mean energy of the middle 80% of its filled states, over all its element's atoms, and its marks are the means around their 10% and 90% points. Its count includes its share of the bonds, so a formally empty shell has one too.", "Energies are from the Fermi level, and states are counted down to −17 eV. A shell may have gaps between its marks, so its centre is a mean and needn't be a level. Weight in a distant band can pull a mark far out, and the centre too.", "Densities of states are of both spins, and are converged to about 5%, except beside narrow peaks and in dips. Those at the Fermi level are averaged over about 0.1 eV, so beside a steep edge they take in its tail.", "The rest of the states lies in shells that aren't named, such as most elements' outer s, or in no orbital, as between the atoms. Most metals' empty p shells aren't projected on, so their neighbours' counts and shares take in part of that weight.", "The empty d shell of Ca is projected on for the shares, and not for the counts.", "The d shells of Ca and Y are wide enough to take in part of the neighbours' states, so their weight in the filled states and at the Fermi level can be too high.", "These states are calculated without spin–orbit coupling, which would split Sb 5p."], "structure": {"cell": {"a": 8.278, "c": 4.165}, "sites": [["Ca", "2a", 0, 0, 0], ["Y", "4h", 0.153, 0.653, 0.5], ["Sb", "4g", 0.3502, 0.8502, 0]], "relaxed_in": "r²SCAN+rVV10", "starting_structure": "a calculated one from the Alexandria database"}, "values": {"filled_shells": {"Y 4d": {"electrons_per_atom": 2.2, "centre_eV": -2.17, "lower_mark_eV": null, "upper_mark_eV": -0.4}, "Sb 5s": {"electrons_per_atom": 1.6, "centre_eV": -9.66, "lower_mark_eV": -10.4, "upper_mark_eV": -8.0}, "Sb 5p": {"electrons_per_atom": 4.0, "centre_eV": -2.86, "lower_mark_eV": -4.3, "upper_mark_eV": -1.3}}, "states_at_the_fermi_level_per_eV_per_atom": 0.25, "mean_states_per_eV_per_atom_in_ranges_from_the_fermi_level": {"−1.5 to 0 eV": 0.48, "−0.3 to 0 eV": 0.23, "0 to 0.3 eV": 0.44, "0 to 1.5 eV": 0.61}, "shares_at_the_fermi_level_percent": {"Y 4d": 61, "Ca 3d": 18, "Sb 5p": 6, "the rest": 14}, "states_at_the_fermi_level_per_eV_per_atom_of_its_element": {"Ca 3d": 0.22, "Y 4d": 0.38, "Sb 5s": 0.002, "Sb 5p": 0.037}}, "ground_state": {"method": "r²SCAN+rVV10", "program": "our DFT code", "energy_above_hull_meV_per_atom": 72, "magnetic_order": "none"}, "notes_on_the_results": {"notes": ["Part of Y 4d lies far down, among the s bands, which pull its lower mark down to −6.9 eV, so that isn't given as a value.", "Within 1.5 eV of the Fermi level the density of states, per eV and atom and averaged over about 0.1 eV, is highest (1.06) at +0.50 eV. It stays above half of that from +0.23 to +0.78 eV. Within 1.5 eV of the Fermi level it is lowest (0.11) at −0.90 eV."]}, "run_times": {"this_property": ["Our DFT code, r²SCAN+rVV10 single point with density of states, 2 runs (10 atoms, 225 k-points, 1,024-point k-mesh for the density of states): 24 to 26 s each on 16 vCPUs (AMD EPYC).", "Of these, the runs added for the analysis of the shells (methods run: r²SCAN+rVV10) used 6.9 vCPU-minutes.", "Of these, the runs added for the analysis of the Fermi level (methods run: r²SCAN+rVV10) used 6.4 vCPU-minutes.", "A calculation may also rest on runs that weren't added for it."]}}